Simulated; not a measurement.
{"formula": "Rb4AuSb", "space_group": "C2/c", "property": "electric field gradients and quadrupole couplings", "method": {"name": "r²SCAN", "program": "dft", "known_error": "These runs use's own PAW data, which differ from the ground state's."}, "notes": ["The gradients are for atoms at rest. Vzz is the tensor's principal value of largest size. A coupling is the size of eQVzz/h, for the isotope's tabulated quadrupole moment Q (Stone, IAEA, INDC(NDS)-0833, 2021). A site's number counts its element's sites in the structure's order.", "Spin–orbit coupling is left out, which can move the gradients at and beside Au and Sb. In our tests it moved some heavy elements' by next to nothing, and Bi's in Bi₂Se₃ by over half.", "The remaining notes are on the crystal's structure and ground state.", "In an intermetallic compound, boride, carbide or silicide of a transition metal, the gap in r²SCAN can be too wide as well as too narrow."], "caution": "Some of these results are doubtful; see the notes after them.", "structure": {"cell": {"a": 10.336, "b": 16.279, "c": 6.735, "beta": 109.66}, "sites": [["Rb", "8f", 0.1239, 0.1741, 0.0732], ["Rb", "8f", 0.1873, 0.4344, 0.3409], ["Au", "4e", 0, -0.0015, 0.25], ["Sb", "4e", 0, 0.6403, 0.25]], "relaxed_in": "r²SCAN", "starting_structure": "a calculated one from the Alexandria database"}, "values": {"sites": {"Rb1": {"Vzz_1e21_V_per_m2": 6.33, "asymmetry": 0.85, "isotope": "87Rb", "quadrupole_coupling_size_MHz": 20.4, "highest_NQR_line_MHz": 11.4}, "Rb2": {"Vzz_1e21_V_per_m2": 1.61, "asymmetry": 0.58, "isotope": "87Rb", "quadrupole_coupling_size_MHz": 5.2, "highest_NQR_line_MHz": 2.74}, "Au": {"Vzz_1e21_V_per_m2": -20.1, "asymmetry": 0.07, "Vzz_axis": "along c (towards a neighbouring Au)", "isotope": "197Au", "quadrupole_coupling_size_MHz": 266, "highest_NQR_line_MHz": 133}, "Sb": {"Vzz_1e21_V_per_m2": 6.04, "asymmetry": 0.36, "isotope": "121Sb", "quadrupole_coupling_size_MHz": 79.3, "highest_NQR_line_MHz": 23.2}}}, "ground_state": {"method": "r²SCAN", "program": "dft", "energy_above_hull_meV_per_atom": 30, "magnetic_order": "none"}, "notes_on_the_results": {"notes": ["By Löwdin's projections in the DFT code, Au's d orbitals hold 9.94 electrons, and dxy + dx²−y² − (dxz + dyz)/2 − dz² is +0.01, with z along the axis of Vzz. These counts move charge from anions to cations, so they compare only between sites with like neighbours, and to about 0.03 electron. A positive imbalance makes Vzz more positive, but uneven p orbitals, which aren't counted, often outweigh it.", "The gradient at Au is less sure than the known error says. Those of linear gold(I) were 11 to 38% too small, and those of square-planar gold(III) up to 1.9 mm/s off, most of all where the measured one is near zero.", "Where the asymmetry is near 1, Vzz's sign and axis say little.", "The remaining notes are on the crystal's structure and ground state.", "The crystal's relaxation moved far from the starting structure."]}, "run_times": {"this_property": ["r²SCAN single point with electric field gradients (12 atoms, 80 k-points): 52 s on 4 vCPUs (Intel Xeon).", "r²SCAN single point (12 atoms, 80 k-points): 45 s on 4 vCPUs (Intel Xeon).", "Together these used 6.5 vCPU-minutes."]}}